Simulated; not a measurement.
{"formula": "Hf2AuSb3", "space_group": "P-4m2", "property": "Bader charges", "method": {"name": "r²SCAN, with Bader's analysis of the density", "program": "our DFT code", "known_error": "In our tests on over 100 crystals, our DFT code's and VASP's mean charges of an element differed by 0.01 e in the median, and by about 0.3 e at most, in perchlorates, where our DFT code's match a calculation with all the electrons."}, "notes": ["Sites are numbered by element in the order of the structure's list, and are given only where an element's atoms differ by 0.05 e or more.", "A Bader charge is not an oxidation state: in a salt it's usually smaller, and in an alloy it also counts how the atoms share the space.", "Our own script averages the atoms' charges, and gives any maximum of the density on a bond between two like atoms of a non-metal or metalloid to those atoms.", "Electrons between the atoms, as in an electride, count as an atom's unless the density has a maximum there.", "The values leave out spin–orbit coupling."], "structure": {"cell": {"a": 3.983, "c": 8.576}, "sites": [["Hf", "2g", 0, 0.5, 0.2681], ["Au", "1a", 0, 0, 0], ["Sb", "1b", 0.5, 0.5, 0], ["Sb", "2g", 0, 0.5, 0.6232]], "relaxed_in": "r²SCAN", "starting_structure": "a calculated one, made by putting other elements into a structure from the Materials Project or the Crystallography Open Database and relaxing it with the learned potential PET-OMat"}, "values": {"mean_charges_e": {"Hf": 1.57, "Au": -0.89, "Sb": -0.75}, "charges_of_unlike_sites_e": {"Sb1": -0.28, "Sb2": -0.99}, "mean_basin_volumes_Å3": {"Hf": 15.2, "Au": 23.1, "Sb": 27.5}}, "ground_state": {"method": "r²SCAN", "program": "our DFT code", "energy_above_hull_meV_per_atom": 29, "magnetic_order": "none"}, "run_times": {"this_property": ["Our DFT code, r²SCAN single point with Bader charges (6 atoms, 648 k-points): 25 s on 4 vCPUs (AMD EPYC)."]}}